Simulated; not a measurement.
{"formula": "Ba2S3", "space_group": "I4_1md", "property": "spin–orbit splittings at the band edges", "method": {"name": "r²SCAN with spin–orbit coupling", "program": "dft", "known_error": "In our tests on 11 semiconductors with no atom heavier than tellurium, r²SCAN's split-off energies were typically 5% under the measured ones (in Carrier and Wei, arXiv:cond-mat/0403409), while its gaps are usually too narrow, and its spin splittings have had only one test against measurement (Sakano et al., arXiv:1205.3005)."}, "notes": ["The bands, and so the gap, were made self-consistent with spin–orbit coupling, with no atom moved.", "Coordinates of k are in the reciprocal axes of the conventional cell.", "The remaining notes are on the crystal's structure and ground state.", "The gap in r²SCAN+rVV10 is typically 20 to 30% too narrow, by our tests."], "values": {"r²SCAN_gap_without_the_coupling_eV": 1.84, "r²SCAN_gap_with_the_coupling_eV": 1.84, "valence_top_at": "near k = (0.52, 0, 0.02)", "conduction_bottom_at": "near k = (0.5, 0, 0)", "valence_spin_splitting_meV": 0, "conduction_spin_splitting_meV": 1}, "structure": {"cell": {"a": 5.949, "c": 16.091}, "sites": [["Ba", "4a", 0, 0, 0], ["Ba", "4a", 0, 0, 0.4003], ["S", "4a", 0, 0, 0.1978], ["S", "8b", 0, 0.3226, 0.8376]], "relaxed_in": "r²SCAN+rVV10", "starting_structure": "a calculated one from the Materials Project"}, "ground_state": {"method": "r²SCAN+rVV10", "program": "dft", "energy_above_hull_meV_per_atom": 40, "magnetic_order": "none"}, "notes_on_the_results": {"notes": ["Without the coupling, neither edge is a threefold level that lies clear of the other bands, so no split-off energy is given.", "Spins at the valence edge: the band's two branches lie within 1 meV of each other. The edge lies 0.188 Å⁻¹ from the zone-boundary point k = (0.5, 0, 0.5), where time reversal makes them meet, and 2.1 meV higher than the band there. That is more than the splitting, so the edge has been moved by something else, and no Rashba coefficient describes it.", "Spins at the conduction edge: the band's two branches lie 1.1 meV apart. The edge lies 0.195 Å⁻¹ from the zone-boundary point k = (0.5, 0, 0.5), where time reversal makes them meet, and 19 meV lower than the band there. That is more than the splitting, so the edge has been moved by something else, and no Rashba coefficient describes it."]}, "run_times": {"this_property": ["r²SCAN single point, 2 runs (10 atoms): 5 s (32 k-points) and 17 s (147 k-points) on 4 vCPUs.", "r²SCAN single point with band energies, 3 runs (10 atoms, 32 k-points): from 8 s (bands at 10 k-points) to 19 s (bands at 40 k-points) on 4 vCPUs (AMD EPYC), summing to 40 s.", "r²SCAN+SOC single point with band energies (10 atoms, 32 k-points, with a search for the band edges): 80 s on 16 vCPUs (AMD EPYC).", "Together these used 25 vCPU-minutes."]}}